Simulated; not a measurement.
{"formula": "MgFeRh2", "space_group": "Fm-3m", "property": "Bader charges", "method": {"name": "r²SCAN, with Bader's analysis of the density", "program": "our DFT code", "known_error": "In our tests on over 100 crystals, our DFT code's and VASP's mean charges of an element differed by 0.01 e in the median, and by about 0.3 e at most, in perchlorates, where our DFT code's match a calculation with all the electrons."}, "notes": ["A Bader charge is not an oxidation state: in a salt it's usually smaller, and in an alloy it also counts how the atoms share the space.", "Our own script averages the atoms' charges, and gives any maximum of the density on a bond between two like atoms of a non-metal or metalloid to those atoms.", "Electrons between the atoms, as in an electride, count as an atom's unless the density has a maximum there.", "The remaining notes are on the crystal's structure and ground state.", "r²SCAN puts the magnetic metals Cr, Fe and Co too low in energy beside many of their compounds, so one that has been made can seem unstable, most of all where that element is among its competing phases.", "r²SCAN can give a metal moments that are too large, or that the real one lacks, and can choose the wrong order."], "values": {"mean_charges_e": {"Mg": 1.59, "Fe": 0.59, "Rh": -1.09}, "mean_basin_volumes_Å3": {"Mg": 4.8, "Fe": 11.2, "Rh": 19.7}}, "structure": {"cell": {"a": 6.053}, "sites": [["Mg", "4a", 0, 0, 0], ["Fe", "4b", 0.5, 0.5, 0.5], ["Rh", "8c", 0.25, 0.25, 0.25]], "relaxed_in": "r²SCAN", "starting_structure": "a calculated one from the Open Quantum Materials Database"}, "ground_state": {"method": "r²SCAN", "program": "our DFT code", "energy_above_hull_meV_per_atom": 14, "magnetic_order": "ferromagnetic"}, "notes_on_the_results": {"notes": ["The remaining notes are on the crystal's structure and ground state.", "The crystal lies 14 meV per atom above another structure of this formula, one from OQMD in space group P4/mmm."]}, "run_times": {"this_property": ["Our DFT code, r²SCAN single point with Bader charges (4 atoms, 16×16×16 k-mesh, spin-polarised): 15 s on 4 vCPUs (AMD EPYC)."]}}